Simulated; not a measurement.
{"formula": "Ba2LaAu", "space_group": "P4mm", "property": "Bader charges", "method": {"name": "r²SCAN, with Bader's analysis of the density", "program": "our DFT code", "known_error": "In our tests on over 100 crystals, our DFT code's and VASP's mean charges of an element differed by 0.01 e in the median, and by about 0.3 e at most, in perchlorates, where our DFT code's match a calculation with all the electrons."}, "notes": ["Sites are numbered by element in the order of the structure's list, and are given only where an element's atoms differ by 0.05 e or more.", "A Bader charge is not an oxidation state: in a salt it's usually smaller, and in an alloy it also counts how the atoms share the space.", "Our own script averages the atoms' charges, and gives any maximum of the density on a bond between two like atoms of a non-metal or metalloid to those atoms.", "The values leave out spin–orbit coupling.", "The remaining notes are on the crystal's structure and ground state.", "r²SCAN can give a metal moments that are too large, or that the real one lacks, and can choose the wrong order."], "caution": "Some of these results are doubtful; see the notes after them.", "values": {"mean_charges_e": null}, "structure": {"cell": {"a": 3.984, "c": 10.864}, "sites": [["Ba", "1a", 0, 0, 0], ["Ba", "1b", 0.5, 0.5, 0.358], ["La", "1a", 0, 0, 0.6721], ["Au", "1b", 0.5, 0.5, 0.7963]], "relaxed_in": "r²SCAN", "starting_structure": "a calculated one from the Alexandria database"}, "ground_state": {"method": "r²SCAN", "program": "our DFT code", "energy_above_hull_meV_per_atom": 74, "magnetic_order": "ferromagnetic", "kind_of_order_is_decided_in_this_method": false}, "notes_on_the_results": {"notes": ["A run for this analysis departs from the ground state's: a moment differs by 0.66 μB. So one of the two isn't converged, or they are in different states. For that reason its figures, which follow, don't count as the crystal's values.", "Bader charges, in e, as each element's mean: Ba +0.54, La +0.74 and Au −1.82.", "Where an element's atoms differ, their charges by site are: Ba1 +0.74 and Ba2 +0.34.", "The atoms' regions have mean volumes, in Å³, of: Ba 46.8, La 38.8 and Au 40.1.", "The remaining notes are on the crystal's structure and ground state.", "The magnetic order is undecided, since no order with opposed spins was tried."]}, "run_times": {"this_property": ["Our DFT code, r²SCAN single point with Bader charges, 2 runs (4 atoms, 1,200 k-points, spin-polarised): 4.5 to 6.0 min each on 4 vCPUs (Intel Xeon)."]}}